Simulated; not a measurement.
{"material": "amorphous Si₈₀Ca₂₀ oxynitride with 44% N", "nominal_atomic_percent": {"Ca": 8.08, "N": 26.23, "O": 33.38, "Si": 32.32}, "how_its_cells_were_made": "The learned potential PET-MAD-S 1.6 cooled 6 melts of about 99 atoms (starting temperature 3700 to 4200 K) at 82 to 92 K/ps, with its pressure corrected to DFT's, to 45% of their starting temperature, and then to 300 K in a few ps. VASP, in r²SCAN+rVV10 without spin, then relaxed each glass's atoms and volume at 0 K. Springs kept the hot anions from pairing. So fast a quench leaves more disorder than a real glass has, and the composition may really crystallise or unmix.", "cell": "Number 1 of 6. One cell's values scatter about the glass's.", "atoms_in_the_cell": {"Ca": 8, "N": 26, "O": 33, "Si": 32}, "structure": {"method": "A learned potential's quench, last relaxed in r²SCAN+rVV10 by our DFT code.", "cubic_cell_side_angstrom": 10.923, "positions_angstrom": {"Ca": [[8.7, 8.49, 5.56], [2.91, 10.75, 10.31], [2.91, 0.47, 6.36], [1.14, 3.21, 4.83], [8.07, 5.46, 7.73], [7.46, 3.63, 10.58], [5.33, 2.27, 4.29], [9.11, 6.38, 1.27]], "N": [[9.08, 10.15, 9.48], [9.88, 0.12, 2.16], [6.74, 8.88, 10.25], [6.5, 0.27, 8.76], [6.57, 8.77, 4.86], [2.88, 4.42, 8.78], [2.59, 7.4, 7.9], [4.55, 10.16, 0.78], [1.32, 0.59, 3.77], [6.83, 5.7, 0.88], [1.45, 8.76, 10.13], [6.35, 3.71, 2.81], [9.97, 1.97, 5.87], [5.31, 8.59, 7.93], [3.56, 8.43, 2.79], [10.42, 1.24, 10.74], [0.42, 3.45, 9.53], [8.13, 7.95, 7.96], [10.49, 8.35, 1.52], [6.06, 8.71, 2.12], [4.76, 10.8, 3.8], [4.56, 7.29, 0.26], [8.69, 2.68, 1.4], [3.85, 8.79, 5.64], [0.69, 6.12, 8.88], [2.51, 2.23, 10.05]], "O": [[7.26, 1.71, 6.49], [8.87, 4.56, 3.29], [10.83, 8.53, 7.95], [1.04, 2.08, 1.52], [8.49, 8.28, 3.0], [9.27, 10.27, 6.87], [6.27, 6.38, 9.21], [9.14, 5.18, 9.79], [8.64, 1.82, 8.81], [6.59, 3.22, 8.55], [4.45, 6.21, 6.52], [6.96, 6.25, 3.62], [7.89, 4.04, 5.63], [5.34, 10.85, 6.34], [1.04, 4.56, 3.05], [3.74, 10.78, 8.29], [3.8, 3.9, 5.0], [10.18, 9.59, 4.19], [4.82, 4.48, 10.58], [7.93, 2.06, 4.0], [0.12, 5.3, 0.6], [7.75, 0.43, 0.38], [1.42, 10.4, 1.24], [2.49, 4.23, 0.77], [2.16, 6.6, 1.58], [2.9, 6.47, 4.48], [0.05, 0.75, 8.2], [1.9, 2.35, 7.11], [4.57, 5.82, 2.48], [1.99, 5.14, 6.45], [0.77, 10.62, 6.11], [1.48, 8.7, 4.48], [8.85, 6.32, 5.53]], "Si": [[7.13, 1.79, 8.12], [5.23, 10.34, 7.92], [3.71, 7.04, 1.78], [8.16, 5.3, 4.56], [5.5, 8.78, 0.5], [6.89, 8.1, 3.39], [4.63, 9.79, 2.45], [7.96, 3.18, 2.77], [6.66, 7.95, 8.78], [0.78, 9.01, 0.65], [9.33, 9.13, 8.16], [8.4, 2.39, 5.53], [0.84, 2.32, 10.81], [9.71, 9.37, 2.61], [5.58, 5.98, 10.7], [3.4, 5.34, 5.55], [10.75, 5.02, 9.88], [3.3, 3.88, 10.34], [1.43, 5.13, 1.65], [2.95, 8.08, 4.34], [0.69, 0.64, 2.23], [0.77, 10.14, 4.54], [1.13, 7.83, 8.79], [10.41, 0.57, 6.67], [5.24, 9.77, 5.08], [7.46, 10.41, 10.0], [9.8, 0.77, 9.29], [9.13, 1.13, 1.02], [6.09, 5.28, 2.36], [2.12, 5.72, 7.99], [1.87, 3.0, 8.56], [4.05, 7.77, 7.04]]}}, "density": {"method": "The volume that VASP's r²SCAN+rVV10 gave after the learned potential's quench.", "known_error": "It was 4% from the measured density (root mean square) in 45 oxide glasses and dense films.", "g_per_cm3": 2.69}, "thermal_conductivity": {"method": "Calculated by the harmonic theory of Allen and Feldman, in r²SCAN+rVV10 without spin, by our plane-wave PAW DFT code. That relaxed the cell's atoms again at its volume, to 0.003 eV/Å, and found its force constants by perturbation theory, at 500 eV and Γ. They were interpolated to 4×4×4 wavevectors, with the long-ranged forces of the Born charges. A mode's diffusivity sums its couplings to the others by the heat flux, and we gave that sum's delta function a Gaussian's standard deviation of 1.5 meV, which is four spacings of the lower half of the modes. The modes have Bose–Einstein statistics, and the structure is frozen at every temperature. Anharmonicity, the long free paths of sound waves, any electrons' heat and a film's interfaces are left out.", "known_error": "It usually reads low, and it failed its check on films. For about 55 bulk oxide glasses at room temperature, it gave a median 0.8 of the measured value, and 0.65 to 1.1 for eight in ten. About a quarter of those were measured as diffusivities, which we multiplied by our own heat capacities. For 19 oxide and nitride films the median was 0.8 too, but that range was 0.5 to 1.6, and it predicted the changes between one laboratory's films no better than assuming none. In–Zn and In–Ga–Zn oxides read 0.45 to 0.75, and no oxide of Hf or Zr could be checked. Other temperatures are nearly unchecked, and the cold values can be much lower still, as Si₃N₄'s was at 100 K.", "at_300_k_w_per_m_k": 0.894, "along_x_y_and_z_at_300_k_w_per_m_k": [0.811, 0.84, 1.03], "by_temperature_w_per_m_k": {"100 K": 0.407, "150 K": 0.592, "200 K": 0.724, "250 K": 0.821, "300 K": 0.894, "400 K": 0.994, "500 K": 1.06, "600 K": 1.1}}, "dielectric_response": {"method": "Perturbation theory in r²SCAN+rVV10 by our DFT code, on a shifted 2×2×2 mesh, with the ions' part from the harmonic modes at Γ. One soft mode can dominate that part in a cell.", "known_error": "These weren't themselves checked against measurements. In 356 oxide cells both constants were a median 2% above those of a method in VASP, whose static constant erred by about 25% against measured oxides. That one was 1.6 to 1.8 times too high for five of nine films with much La or Zr, and only 0.4 to 0.6 of the four highest measured constants, those of Nb₂O₅, SrTa₂O₆, LaLuO₃ and a bismuth borate.", "electronic_dielectric_constant": 3.03, "static_dielectric_constant": 7.92, "mean_born_charges_e": {"Ca": 2.43, "N": -2.15, "O": -1.86, "Si": 3.06}}, "run_times": ["r²SCAN+rVV10 relaxation, perturbation theory with a field and Allen–Feldman sums in our DFT code (99 atoms): 375 s on 16 vCPUs (AMD EPYC)."]}